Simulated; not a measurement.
{"series": "Ir(cod)(Cp)* → Ir(cod)* + (Cp)* (cod is 1,5-cyclooctadiene, C8H12) (Cp is cyclopentadienyl, C5H5), on the clean faces of conductors", "what_changes": "the face", "about": "These values are gathered from the members' own records, and the series may have further members that aren't given here. A pair of members is compared in the methods that have both. The methods disagree on it if two put it in opposite orders, each by more than any stated margin, and it's otherwise too close to tell if one is within that margin. Signs are counted likewise. A percentage is null where the mean size is within the margin. Agreement between methods doesn't show that they're right.", "quantities": [{"quantity": "the reaction's energy, in eV", "methods_and_checks": ["Plane-wave PAW DFT. rev-vdW-DF2 made the structures and vibrations, from starts that learned potentials proposed, and r²SCAN+rVV10, optB88-vdW and RPBE are single points on those structures. optB88-vdW is close kin to rev-vdW-DF2, so their agreement shows little, and RPBE has no dispersion, so it binds large fragments too weakly. A star marks what is adsorbed. Each fragment is alone in its cell on a clean face, where a film that grows is crowded and rough. Energies are electronic, with no zero-point energy unless they say so. Against 9 binding energies of H, O and small molecules on Ru, Rh and Ir, derived from measurements, the mean absolute error was 0.33 eV (29% of the mean size) in rev-vdW-DF2, 0.49 (43%) in r²SCAN+rVV10, 0.33 (29%) in optB88-vdW and 0.29 (25%) in RPBE. In rev-vdW-DF2, all of them were too strong. RPBE's error is mostly that of NH₃ and two alkanes, which it binds too weakly or not at all. In rev-vdW-DF2, 7 differences between them of over 0.2 eV (0.61 on average) were 25% off, and 100% had the right sign. So rev-vdW-DF2 missed our pass mark (0.2 eV and 25%, with differences under 50% off and 85% right in sign). Trends between faces are barely tested. No measured case had a halogen, a precursor or a large ligand, or was on Mo or a compound. In all 26 whole reactions that were checked against tabulated enthalpies (of metal halides, carbonyls and RuO₄), all four methods put the way from the gaseous precursor to the film too far uphill, by a mean 1.6 to 1.9 eV a molecule (47% to 57% of the mean size). Their spread doesn't show this error, and how it's shared among the steps is unknown."], "members": [{"member": "Ir(100)", "note": "Ir(cod)(Cp)* is taken as it lands from the gas, with no full bond from its Ir to the slab. A form with one may be much lower, and may be the one in which it lands on another face.", "rev-vdW-DF2": -3.95, "r²SCAN+rVV10": -4.2, "optB88-vdW": -3.96, "RPBE": -3.29}, {"member": "Ir(111)", "note": "Ir(cod)(Cp)* is taken as it lands from the gas, with no full bond from its Ir to the slab. A form with one may be much lower, and may be the one in which it lands on another face.", "rev-vdW-DF2": -2.9, "r²SCAN+rVV10": -3.17, "optB88-vdW": -2.79, "RPBE": -2.21}, {"member": "Ir(211)", "note": "Ir(cod)(Cp)* has a ring that lies on the slab, and holds its Ir by only one carbon, so it's well on the way to splitting.", "rev-vdW-DF2": -1.65, "r²SCAN+rVV10": -1.72, "optB88-vdW": -1.71, "RPBE": -2.41}], "agreement": {"margin": 0.05, "all methods but RPBE": {"on_each_member's_sign": {"agree": 3, "disagree": 0}, "on_each_pair's_order": {"agree": 3, "disagree": 0}}, "all methods": {"on_each_member's_sign": {"agree": 3, "disagree": 0}, "on_each_pair's_order": {"agree": 2, "disagree": 1}}, "r²SCAN+rVV10 against rev-vdW-DF2": {"on_each_member's_sign": {"agree": 3, "disagree": 0}, "on_each_pair's_order": {"agree": 3, "disagree": 0}, "mean_difference": -0.197, "mean_absolute_difference_as_percent_of_the_mean_size": 6.9, "mean_absolute_difference_in_changes_between_members_as_percent_of_their_mean_size": 8.7}, "optB88-vdW against rev-vdW-DF2": {"on_each_member's_sign": {"agree": 3, "disagree": 0}, "on_each_pair's_order": {"agree": 3, "disagree": 0}, "mean_difference": 0.0133, "mean_absolute_difference_as_percent_of_the_mean_size": 2.1, "mean_absolute_difference_in_changes_between_members_as_percent_of_their_mean_size": 7.4}, "RPBE against rev-vdW-DF2": {"on_each_member's_sign": {"agree": 3, "disagree": 0}, "on_each_pair's_order": {"agree": 2, "disagree": 1}, "mean_difference": 0.197, "mean_absolute_difference_as_percent_of_the_mean_size": 24.8, "mean_absolute_difference_in_changes_between_members_as_percent_of_their_mean_size": 63.0}}}, {"quantity": "the barrier, as the rise from the reactants to the highest of them, the top and the products, in eV", "methods_and_checks": ["Plane-wave PAW DFT. rev-vdW-DF2 made the structures and vibrations, from starts that learned potentials proposed, and r²SCAN+rVV10, optB88-vdW and RPBE are single points on those structures. optB88-vdW is close kin to rev-vdW-DF2, so their agreement shows little, and RPBE has no dispersion, so it binds large fragments too weakly. A star marks what is adsorbed. Each fragment is alone in its cell on a clean face, where a film that grows is crowded and rough. Energies are electronic, with no zero-point energy unless they say so. Against 15 barriers of small molecules on Ru, Rh, Ir and NiAl, derived from measurements (three are those of functionals that match molecular beams, one of them RPBE), the mean absolute error was 0.41 eV (46% of the mean size) in rev-vdW-DF2, 0.50 (55%) in r²SCAN+rVV10, 0.35 (39%) in optB88-vdW and 0.16 (18%) in RPBE. On average rev-vdW-DF2 put the 7 from the gas 0.56 eV (77%) too low, the 5 splittings on the surface 0.29 eV (31%) too low and the 3 recombinations 0.28 eV (22%) too high. In rev-vdW-DF2, 29 differences between them of over 0.2 eV (0.87 on average) were 58% off, and 86% had the right sign. So rev-vdW-DF2 missed our pass mark (0.2 eV and 25%, with differences under 50% off and 85% right in sign). RPBE met it. Trends between faces are barely tested. No measured case had a halogen, a precursor or a large ligand, or was on Mo or a silicide. In all 26 whole reactions that were checked against tabulated enthalpies (of metal halides, carbonyls and RuO₄), all four methods put the way from the gaseous precursor to the film too far uphill, by a mean 1.6 to 1.9 eV a molecule (47% to 57% of the mean size). Their spread doesn't show this error, and how it's shared among the steps is unknown."], "members": [{"member": "Ir(100)", "note": "Ir(cod)(Cp)* is taken as it lands from the gas, with no full bond from its Ir to the slab. A form with one may be much lower, and may be the one in which it lands on another face.", "rev-vdW-DF2": 0.22, "r²SCAN+rVV10": 0.21, "optB88-vdW": 0.22, "RPBE": 0.19}, {"member": "Ir(111)", "note": "The saddle's mode hardly changes the reacting Ir–C distance, so it's mainly another motion, such as a turn, a slide or an approach to the slab. Ir(cod)(Cp)* is taken as it lands from the gas, with no full bond from its Ir to the slab. A form with one may be much lower, and may be the one in which it lands on another face.", "optB88-vdW": 1.03, "RPBE": 1.25}, {"member": "Ir(211)", "note": "In DFT a rough band between a minimum of the reactants and one of the products showed no saddle above both, so the top is the highest minimum on it. Ir(cod)(Cp)* has a ring that lies on the slab, and holds its Ir by only one carbon, so it's well on the way to splitting.", "rev-vdW-DF2": 0.13, "r²SCAN+rVV10": 0.16, "optB88-vdW": 0.12, "RPBE": 0.0}]}]}